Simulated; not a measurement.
{"formula": "Rb4NpSe5", "space_group": "I4", "property": "orbital make-up of the electronic states", "method": {"name": "r²SCAN+rVV10, with Löwdin's projections of the states", "program": "our DFT code", "known_error": "In our tests on 61 crystals, our DFT code and VASP agreed within 0.05 eV on a centre and 1 point on a share nine times in ten, but another choice of orbitals often changes a share by 10 to 60% of itself, and typically moves a centre by 0.1 eV, or by 0.3 for an early metal's d and 0.7 for a metal's p."}, "notes": ["Our DFT code projects the states on free atoms' orbitals, made orthogonal by Löwdin's method, and our own script averages over energy, so counts and shares are approximate.", "A shell's centre is the mean energy of the middle 80% of its filled states, over all its element's atoms, and its marks are the means around their 10% and 90% points. Its count includes its share of the bonds, so a formally empty shell has one too.", "Energies are from the Fermi level, and states are counted down to −12 eV, or −17 for Rb 4p, Np 6d and Se 4p. A shell may have gaps between its marks, so its centre is a mean and needn't be a level. Weight in a distant band can pull a mark far out, and the centre too.", "In reality the 5f states of Np are much changed by spin–orbit coupling and by correlation, which are left out, so their figures are only a rough guide.", "Densities of states are of both spins, and are converged to about 5%, except beside narrow peaks and in dips. Those at the Fermi level are averaged over about 0.1 eV, so beside a steep edge they take in its tail.", "The empty d shell of Rb isn't projected on, though those of Ca, Sr and Ba are. So the other atoms' figures take in part of that weight, and can read up to about a fifth higher than they would beside one of those three.", "The rest of the states lies in shells that aren't named, such as most elements' outer s, or in no orbital, as between the atoms. Most metals' empty p shells aren't projected on, so their neighbours' counts and shares take in part of that weight.", "The d shell of Np is wide enough to take in part of the neighbours' states, so its weight in the filled states and at the Fermi level can be too high.", "These states are calculated without spin–orbit coupling, which would split Rb 4p and Se 4p.", "The remaining notes are on the crystal's structure and ground state.", "A partly filled 5f shell has several states in r²SCAN, and a calculation can end in one that is up to 0.1 eV per atom above the lowest, with another gap and another ranking of the magnetic orders.", "The ground state's moments on neptunium are the spins alone, without the orbital moments that spin–orbit coupling brings. The real moments on neptunium, and their order, may be quite different, or they may vanish.", "r²SCAN puts the filled 5f levels of neptunium too high and the empty ones too low, which can close a gap, and then makes its magnetic order unreliable.", "r²SCAN+rVV10 can give a metal moments that are too large, or that the real one lacks, and can choose the wrong order."], "caution": "The crystal's structure or ground state is in some doubt; see the notes after the results.", "structure": {"cell": {"a": 10.378, "c": 6.671}, "sites": [["Rb", "8c", 0.0825, 0.3047, 0], ["Np", "2a", 0, 0, 0.4657], ["Se", "2a", 0, 0, 0.0622], ["Se", "8c", 0.0853, 0.2429, 0.502]], "relaxed_in": "r²SCAN+rVV10", "starting_structure": "a calculated one from the Alexandria database"}, "values": {"filled_shells": {"Rb 4p": {"electrons_per_atom": 6.0, "centre_eV": -10.4, "lower_mark_eV": -10.8, "upper_mark_eV": -10.2}, "Np 6d": {"electrons_per_atom": 2.6, "centre_eV": null, "lower_mark_eV": null, "upper_mark_eV": -1.4}, "Np 5f": {"electrons_per_atom": 3.9, "centre_eV": -1.01, "lower_mark_eV": -1.5, "upper_mark_eV": -0.4}, "Se 4p": {"electrons_per_atom": 4.7, "centre_eV": -1.3, "lower_mark_eV": -2.3, "upper_mark_eV": -0.5}}, "states_at_the_fermi_level_per_eV_per_atom": 0.56, "mean_states_per_eV_per_atom_in_ranges_from_the_fermi_level": {"−1.5 to 0 eV": 1.32, "−0.3 to 0 eV": 0.26, "0 to 0.3 eV": 0.32, "0 to 1.5 eV": 0.4}, "shares_at_the_fermi_level_percent": {"Se 4p": 87, "Np 5f": 9, "Np 6d": 1, "the rest": 3}, "states_at_the_fermi_level_per_eV_per_atom_of_its_element": {"Np 6d": 0.063, "Np 5f": 0.5, "Se 4p": 0.98}}, "ground_state": {"method": "r²SCAN+rVV10", "program": "our DFT code", "energy_above_hull_meV_per_atom": 144, "magnetic_order": "ferromagnetic", "kind_of_order_is_decided_in_this_method": false}, "notes_on_the_results": {"notes": ["Part of Np 6d lies far down, among the s bands, which pull its lower mark down to −11.7 eV, and can pull its centre too, which comes out at −3.19 eV, so neither is given as a value.", "Within 1.5 eV of the Fermi level the density of states, per eV and atom and averaged over about 0.1 eV, is highest (2.30) at −0.95 eV. It stays above half of that from −1.78 to −0.78 eV, which reaches beyond those 1.5 eV. Unaveraged, it is under 0.002, as in a gap or a very light band, from about +0.37 to +0.87 eV.", "The remaining notes are on the crystal's structure and ground state.", "The magnetic order is undecided, since the lowest states are too close to rank with confidence."]}, "run_times": {"this_property": ["Our DFT code, r²SCAN+rVV10 single point with density of states (10 atoms, 7×7×7 k-mesh, 12×12×12 k-mesh for the density of states, spin-polarised): 7.8 min on 16 vCPUs (Intel Xeon)."]}}